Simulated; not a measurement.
{"film": "amorphous In–Zn oxide (In:Zn = 1:1)", "defect": "an oxygen vacancy", "method": "Plane-wave PAW DFT in VASP 6.6.1, with the potentials In_d, Ga_d_GW, Zn, O and H, at 450 eV, in a periodic amorphous cell of about 72 metal atoms, made self-consistent at the one k-point (¼, ¼, ¼). Each run begins with a rough one in PBEsol, which in a charged cell gives a BRMIX warning, as it starts from neutral atoms. Every run is a single point at a structure that r²SCAN relaxed in our DFT code, in a cell that a learned potential had quenched. A defect's structure is a minimum from a search about one site. It needn't be the lowest there, nor its charge the stable one. The cell has one defect for about 100 O, and a uniform background cancels any charge. Its O are matched to the perfect film's by the least movement, which also names any vacant site, and a distance from the defect is from the nearest of that site and its H. r²SCAN and LAK are meta-GGAs, and HSE06 is a screened hybrid. A hyperfine coupling, as ESR or ENDOR sees it, is between the cell's one unpaired electron and a nucleus, with the atoms at rest, scalar relativity and no spin–orbit coupling. It has an isotropic (Fermi contact) part and a dipolar one, and its principal values include both. The core's polarisation is included for O, and left out for the metals. The nuclear g-factors are 5.586 for ¹H, −0.758 for ¹⁷O, 1.231 for ¹¹⁵In, 1.344 for ⁶⁹Ga and 0.350 for ⁶⁷Zn, from PySCF's table. An atom's spin is that within its own sphere, so the atoms' spins add up to less than one, and H's small sphere holds only about 37% of a neutral H atom's. The spread is the share of the atoms over which the spin lies, by the participation ratio of their spins' sizes. The pattern's standard deviation is that in field of all the ESR lines together, resolved splittings included, from the couplings of all the cell's In, Ga and H, taken as those isotopes, over all directions, at a g of 2 and in a much greater field. It isn't one line's width, and where one nucleus gives most of it, ESR may see separate lines. In, Ga and Zn count as bonded to O within 2.65, 2.35 and 2.5 Å, and to H within 2.45, 2.2 and 2.25, and H to O within 1.3.", "film's_making": "The film is modelled by 7 cubic, periodic and stoichiometric cells of 162 atoms, with no surface and no hydrogen of their own. A learned potential cooled each from a melt, at 10 K/ps from 1,900 to 700 K, at no pressure. 5 more of this film's cells were dropped for beginning to crystallise. r²SCAN relaxed the cells to zero pressure, though a cube keeps a shear stress of about 1 GPa, and aged them: it put a vacancy (neutral, and +2) or a proton at each O, or a hydride beside each metal atom, relaxed, undid that and relaxed again, and kept any form that was over 0.04 eV lower with no O–O or metal–metal bond. A wider search can still find lower ones. A sputtered or ALD film isn't made so, and its structure may differ.", "known_errors": "Such a form is almost never the stable one, and many sites have none. Of about 2,100, 99% lay over the mean of the two neighbouring charges in HSE06, and a neutral H atom by 1.7 to 3.2 eV. In eight small radicals in r²SCAN, each element's largest principal values were on average within 3% of those of PySCF with all electrons. In another, whose spin lies in a p orbital of O, r²SCAN's isotropic part there was 50% too large, and HSE06's 4%. At a Zn with spin in its d shell, the core's term that is left out can exceed the isotropic coupling. In six defects' cells in r²SCAN, four k-points moved the largest isotropic coupling by at most 3%, though in three the gap closed, so a larger cell, which wasn't tried, might not hold the electron so. LAK's and HSE06's values are at r²SCAN's structure, and would differ at their own. No second code has repeated a film.", "lab_check": "Against the largest principal values at ten nuclei, of interstitial Zn in ZnSe, H in CaF₂, muonium in MgO and the radicals ZnH, GaO and InO, HSE06's median miss was 5%, with eight within 30%, which passes our bars of 15% and three quarters. r²SCAN's was 5%, and LAK's 6%. But the only Ga and In among them, in GaO and InO, were 46 and 68% too small in HSE06, 30 and 44% in r²SCAN, and 10 and 12% in LAK. We found no measured coupling of a vacancy, or in a film.", "series": "Hyperfine couplings: oxygen vacancies in amorphous In–Zn oxide (In:Zn = 1:1)", "cell": {"name": "cell 5, site 148", "atoms_with_no_defect": "In36 Zn36 O90", "side_Å": 12.79, "film's_density_g/cm³": 6.32}, "charge": "+1", "metals_about_the_vacant_site_in_the_perfect_film": "In4", "atoms_within_4_Å_of_the_defect_or_described_below,_by_their_numbers_in_this_cell,_xyz_in_Å": "the vacant site: 0.00 0.00 0.00; In 22: -0.66 0.15 -2.02; In 13: 0.01 -1.84 1.32; In 7: 1.74 1.69 -0.15; In 9: -1.04 1.32 1.76; O 78: -0.59 2.59 0.18; O 93: 1.25 1.51 1.91; O 126: 1.06 1.59 -2.10; O 115: -0.37 -0.48 2.81; O 75: -2.80 0.35 0.85; O 99: -2.15 -1.33 -1.70; O 145: 1.74 -1.08 -2.27; O 150: 1.86 -2.40 0.60; Zn 64: -2.88 -1.54 0.19; O 156: -1.44 -2.93 0.40; O 133: 3.31 0.31 0.15; O 109: -2.17 1.63 -2.29; In 30: 3.28 -1.52 -0.84; Zn 50: 1.49 0.29 3.42; Zn 49: -3.58 1.04 -0.97; Zn 71: -1.49 -3.18 -1.66; In 21: 1.10 3.46 -3.23", "about_this_form": ["In r²SCAN this form's highest filled level lies over the conduction edge or within 0.6 eV of it, so in a larger cell the band may take its electrons."], "electrons": "one more than O²⁻, OH⁻, H⁻ and H₂ need", "spin's_spread": {"r²SCAN": 0.132, "LAK": 0.107, "HSE06": 0.101}, "atom_with_the_most_spin_in_its_sphere": {"r²SCAN": "In 22", "LAK": "In 22", "HSE06": "In 22"}, "nuclei,_which_are_any_H_and_the_atoms_with_the_most_spin_or_contact_density": [{"nucleus": "¹¹⁵In of atom 22", "neighbours": "O at 2.12, 2.12, 2.13 and 2.24 Å; nearest metal Zn at 3.02 Å", "from_the_defect_Å": 2.12, "in_the_perfect_film": "O at 2.09, 2.12, 2.13, 2.14 and 2.32 Å; nearest metal Zn at 3.04 Å", "moved_from_there_Å": 0.06, "spin_in_s,_p_and_d": {"r²SCAN": "0.058 0.034 0.004", "LAK": "0.063 0.039 0.003", "HSE06": "0.068 0.035 0.005"}, "isotropic_coupling_MHz": {"r²SCAN": 1780, "LAK": 1781, "HSE06": 1934}, "principal_values_MHz": {"r²SCAN": [1742, 1745, 1852], "LAK": [1736, 1741, 1866], "HSE06": [1892, 1896, 2015]}}, {"nucleus": "¹⁷O of atom 99", "neighbours_(and_how_many_O_each_metal_has)": "Zn at 1.97 Å (4 O), Zn at 2.04 Å (4 O), Zn at 2.07 Å (4 O), In at 2.12 Å (4 O)", "from_the_defect_Å": 3.04, "in_the_perfect_film": "Zn at 1.96 Å (4 O), Zn at 2.03 Å (4 O), Zn at 2.03 Å (4 O), In at 2.14 Å (5 O)", "moved_from_there_Å": 0.06, "spin_in_s,_p_and_d": {"r²SCAN": "0.006 0.046 0.000", "LAK": "0.006 0.051 0.000", "HSE06": "0.007 0.046 0.000"}, "isotropic_coupling_MHz": {"r²SCAN": -51.6, "LAK": -53.9, "HSE06": -57.4}, "principal_values_MHz": {"r²SCAN": [-42.5, -42.7, -69.5], "LAK": [-44.4, -44.8, -72.4], "HSE06": [-48.0, -48.1, -76.0]}}, {"nucleus": "¹¹⁵In of atom 13", "neighbours": "O at 2.04, 2.05, 2.06 and 2.20 Å; nearest metal In at 3.05 Å", "from_the_defect_Å": 2.26, "in_the_perfect_film": "O at 2.05, 2.07, 2.09, 2.12 and 2.31 Å; nearest metal In at 3.08 Å", "moved_from_there_Å": 0.17, "spin_in_s,_p_and_d": {"r²SCAN": "0.018 0.014 0.006", "LAK": "0.018 0.015 0.007", "HSE06": "0.021 0.015 0.006"}, "isotropic_coupling_MHz": {"r²SCAN": 563, "LAK": 526, "HSE06": 595}, "principal_values_MHz": {"r²SCAN": [541, 543, 605], "LAK": [499, 501, 576], "HSE06": [571, 572, 642]}}, {"nucleus": "¹⁷O of atom 115", "neighbours_(and_how_many_O_each_metal_has)": "In at 2.05 Å (4 O), Zn at 2.10 Å (4 O), Zn at 2.11 Å (4 O), In at 2.19 Å (5 O)", "from_the_defect_Å": 2.87, "in_the_perfect_film": "Zn at 2.04 Å (4 O), Zn at 2.06 Å (4 O), In at 2.09 Å (5 O), In at 2.22 Å (6 O)", "moved_from_there_Å": 0.08, "spin_in_s,_p_and_d": {"r²SCAN": "0.004 0.029 0.000", "LAK": "0.004 0.034 0.000", "HSE06": "0.004 0.030 0.000"}, "isotropic_coupling_MHz": {"r²SCAN": -35.0, "LAK": -35.3, "HSE06": -38.8}, "principal_values_MHz": {"r²SCAN": [-29.0, -29.3, -46.7], "LAK": [-29.1, -29.3, -47.6], "HSE06": [-32.3, -32.6, -51.6]}}, {"nucleus": "¹¹⁵In of atom 7", "neighbours": "O at 2.07, 2.11, 2.12, 2.18 and 2.52 Å; nearest metal In at 3.10 Å", "from_the_defect_Å": 2.43, "in_the_perfect_film": "O at 2.09, 2.12, 2.12, 2.24, 2.30 and 2.59 Å; nearest metal In at 3.18 Å", "moved_from_there_Å": 0.2, "spin_in_s,_p_and_d": {"r²SCAN": "0.007 0.001 0.002", "LAK": "0.006 0.000 0.002", "HSE06": "0.009 0.001 0.002"}, "isotropic_coupling_MHz": {"r²SCAN": 230, "LAK": 169, "HSE06": 255}, "principal_values_MHz": {"r²SCAN": [226, 227, 237], "LAK": [164, 165, 177], "HSE06": [250, 250, 264]}}, {"nucleus": "¹¹⁵In of atom 21", "neighbours": "O at 2.09, 2.19, 2.21, 2.28, 2.29 and 2.30 Å; nearest metal In at 3.22 Å", "from_the_defect_Å": 4.86, "in_the_perfect_film": "O at 2.10, 2.14, 2.21, 2.29, 2.29 and 2.32 Å; nearest metal In at 3.23 Å", "moved_from_there_Å": 0.02, "spin_in_s,_p_and_d": {"r²SCAN": "0.005 0.002 0.000", "LAK": "0.005 0.002 0.000", "HSE06": "0.005 0.002 0.001"}, "isotropic_coupling_MHz": {"r²SCAN": 149, "LAK": 122, "HSE06": 147}, "principal_values_MHz": {"r²SCAN": [147, 147, 153], "LAK": [120, 120, 127], "HSE06": [144, 145, 152]}}], "ESR_pattern's_standard_deviation_mT": {"whole": {"r²SCAN": 195.8, "LAK": 192.9, "HSE06": 211.7}, "without_the_nucleus_that_adds_most": {"r²SCAN": 70.3, "LAK": 61.5, "HSE06": 73.6}}, "run_times": ["r²SCAN single point with spin, and hyperfine couplings, in VASP (161 atoms): 1,481 s on 16 vCPUs (Intel Xeon).", "LAK single point with spin, and hyperfine couplings, in VASP (161 atoms): 2,352 s on 16 vCPUs (Intel Xeon).", "HSE06 single point with spin, and hyperfine couplings, in VASP (161 atoms): 3,231 s on 32 vCPUs (AMD EPYC)."]}